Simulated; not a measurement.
{"formula": "Bi2S3", "space_group": "Pnma", "property": "how the gap and the moments change with volume and pressure", "method": {"name": "a calculation under pressure, starting from the crystal as relaxed in optB88-vdW", "program": "VASP 6.6.1", "run_in": "optB88-vdW", "as_run": ["VASP calculated the response to pressure, in optB88-vdW."], "in_general": "The crystal is held at 2% less and more volume, or 1% if its gap is narrow, with its shape and atoms relaxed, in the ground state's own method and magnetic order. The gap is that method's own, and not a hybrid's. No slope counts where the two sides differ widely, as when another band edge or spin state takes over. Our DFT code or VASP gives each cell's forces, stress, moments and levels. Our DFT code relaxes the atoms, and our own scripts do so for VASP, whose stress they correct for its cutoff. They also choose the cells and take differences."}, "notes": ["These calculations were built for searches that have targets. A number that is said to meet or count for no target, or not to be judged, is one that we don't rely on."], "values": {"gap's_slope_with_the_logarithm_of_the_volume_in_eV": null, "gap's_slope_with_pressure_in_meV_per_GPa": null, "least_direct_gap's_slope_with_the_logarithm_of_the_volume_in_eV": 1.4, "growth_of_the_moments_for_1%_more_volume_in_%": null, "bulk_modulus_under_hydrostatic_pressure_in_GPa": 33}, "structure": {"cell": {"a": 11.406, "b": 4.026, "c": 11.153}, "sites": [["Bi", "4c", 0.0103, 0.25, 0.1738], ["Bi", "4c", 0.3382, 0.25, 0.9664], ["S", "4c", 0.0502, 0.25, 0.6297], ["S", "4c", 0.2157, 0.25, 0.3057], ["S", "4c", 0.3781, 0.25, 0.5569]], "relaxed_in": "optB88-vdW", "starting_structure": "a measured one from the Crystallography Open Database"}, "notes_on_the_results": {"notes": ["VASP calculated the response to pressure, in optB88-vdW.", "Under pressure: with 2% less and more volume (steps of 0.02 in ln V), and the shape and atoms relaxed, the pressure changes by +0.72 and −0.59 GPa, which is a bulk modulus of 32.9 GPa. Each 1% of volume changes a by 0.59%, b by 0.14% and c by 0.27%.", "The optB88-vdW gap changes by −65 meV when squeezed and by +35 meV when stretched. Those make no single slope, as the bottom of the conduction bands moves to another k-point when stretched. The squeezed side alone gives a dE/d ln V of 3.25 eV and the stretched side 1.73, and neither counts for a target.", "The least direct gap changes by −32 meV when squeezed and by +24 meV when stretched, so its dE/d ln V is 1.40 eV and its dE/dP is −42.6 meV per GPa."]}, "run_times": {"this_calculation": ["The learned potential PET-OMat, finite-difference Hessian to precondition DFT's relaxation, 8 runs (20 atoms): 7 to 11 s each on 4 vCPUs (AMD EPYC), summing to 78 s.", "VASP, optB88-vdW relaxation in a fixed cell, 8 runs (20 atoms, 84 k-points): from 3.8 min (2 steps) to 10 min (4 steps) on 32 vCPUs, summing to 51 min.", "VASP, optB88-vdW single point with band energies, 3 runs (20 atoms, 20 k-points, bands at 26 k-points): 2.9 to 3.1 min each on 32 vCPUs (AMD EPYC), summing to 9.0 min.", "Together these used 32 vCPU-hours."]}}